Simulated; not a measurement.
{"formula": "Sr3Te4O11", "space_group": "P-1", "property": "electric field gradients and quadrupole couplings", "method": {"name": "r²SCAN", "program": "dft", "known_error": "In our tests on 74 crystals, 83 quadrupole couplings of various elements lay typically 10% from the measured ones, and within 25% four times in five, though small ones can be far off."}, "notes": ["The gradients are for atoms at rest. Vzz is the tensor's principal value of largest size. A coupling is the size of eQVzz/h, for the isotope's tabulated quadrupole moment Q (Stone, IAEA, INDC(NDS)-0833, 2021). A site's number counts its element's sites in the structure's order.", "Spin–orbit coupling is left out, which can move the gradients at and beside Te. In our tests it moved some heavy elements' by next to nothing, and Bi's in Bi₂Se₃ by over half.", "The remaining notes are on the crystal's structure and ground state.", "A measured crystal that otherwise matches it is reported with a distortion to a lower symmetry, which the calculated one lacks.", "The gap in r²SCAN is typically 20 to 30% too narrow, by our tests."], "values": {"sites": {"Sr1": {"Vzz_1e21_V_per_m2": -5.42, "asymmetry": 0.47, "isotope": "87Sr", "quadrupole_coupling_size_MHz": 40.0, "highest_NQR_line_MHz": 6.55}, "Sr2": {"Vzz_1e21_V_per_m2": -3.19, "asymmetry": 0.69, "isotope": "87Sr", "quadrupole_coupling_size_MHz": 23.5, "highest_NQR_line_MHz": 3.76}, "Sr3": {"Vzz_1e21_V_per_m2": 5.54, "asymmetry": 0.39, "isotope": "87Sr", "quadrupole_coupling_size_MHz": 40.8, "highest_NQR_line_MHz": 6.72}, "Te1": {"Vzz_1e21_V_per_m2": -52.3, "asymmetry": 0.65}, "Te2": {"Vzz_1e21_V_per_m2": -45.9, "asymmetry": 0.13}, "Te3": {"Vzz_1e21_V_per_m2": -51.1, "asymmetry": 0.53}, "Te4": {"Vzz_1e21_V_per_m2": -47.4, "asymmetry": 0.36}, "O1": {"Vzz_1e21_V_per_m2": 10.6, "asymmetry": 0.1, "Vzz_axis": "towards a neighbouring Te", "isotope": "17O", "quadrupole_coupling_size_MHz": 6.54, "highest_NQR_line_MHz": 1.96}, "O2": {"Vzz_1e21_V_per_m2": 11.9, "asymmetry": 0.24, "Vzz_axis": "towards a neighbouring Te", "isotope": "17O", "quadrupole_coupling_size_MHz": 7.34, "highest_NQR_line_MHz": 2.18}, "O3": {"Vzz_1e21_V_per_m2": 11.9, "asymmetry": 0.12, "Vzz_axis": "towards a neighbouring Te", "isotope": "17O", "quadrupole_coupling_size_MHz": 7.36, "highest_NQR_line_MHz": 2.2}, "O4": {"Vzz_1e21_V_per_m2": 9.91, "asymmetry": 0.34, "Vzz_axis": "towards a neighbouring Te", "isotope": "17O", "quadrupole_coupling_size_MHz": 6.13, "highest_NQR_line_MHz": 1.8}, "O5": {"Vzz_1e21_V_per_m2": 11.9, "asymmetry": 0.12, "Vzz_axis": "towards a neighbouring Te", "isotope": "17O", "quadrupole_coupling_size_MHz": 7.34, "highest_NQR_line_MHz": 2.2}, "O6": {"Vzz_1e21_V_per_m2": 10.0, "asymmetry": 0.38, "Vzz_axis": "at 13° to its shortest bond (to Te)", "isotope": "17O", "quadrupole_coupling_size_MHz": 6.19, "highest_NQR_line_MHz": 1.81}, "O7": {"Vzz_1e21_V_per_m2": 9.72, "asymmetry": 0.54, "Vzz_axis": "at 20° to its shortest bond (to Te)", "isotope": "17O", "quadrupole_coupling_size_MHz": 6.02, "highest_NQR_line_MHz": 1.72}, "O8": {"Vzz_1e21_V_per_m2": 11.4, "asymmetry": 0.14, "Vzz_axis": "towards a neighbouring Te", "isotope": "17O", "quadrupole_coupling_size_MHz": 7.05, "highest_NQR_line_MHz": 2.11}, "O9": {"Vzz_1e21_V_per_m2": 11.2, "asymmetry": 0.05, "Vzz_axis": "towards a neighbouring Te", "isotope": "17O", "quadrupole_coupling_size_MHz": 6.94, "highest_NQR_line_MHz": 2.08}, "O10": {"Vzz_1e21_V_per_m2": 11.7, "asymmetry": 0.16, "Vzz_axis": "towards a neighbouring Te", "isotope": "17O", "quadrupole_coupling_size_MHz": 7.22, "highest_NQR_line_MHz": 2.15}, "O11": {"Vzz_1e21_V_per_m2": 11.6, "asymmetry": 0.01, "Vzz_axis": "towards a neighbouring Te", "isotope": "17O", "quadrupole_coupling_size_MHz": 7.16, "highest_NQR_line_MHz": 2.15}}}, "structure": {"cell": {"a": 7.538, "b": 9.309, "c": 9.587, "alpha": 97.95, "beta": 109.67, "gamma": 101.84}, "sites": [["Sr", "2i", 0.1366, 0.4201, 0.1777], ["Sr", "2i", 0.2956, 0.5414, 0.6155], ["Sr", "2i", 0.3093, 0.0316, 0.1189], ["Te", "2i", 0.0138, 0.7521, 0.2735], ["Te", "2i", 0.077, 0.8592, 0.7005], ["Te", "2i", 0.4596, 0.1959, 0.547], ["Te", "2i", 0.4966, 0.6899, 0.0393], ["O", "2i", 0.0084, 0.9361, 0.8595], ["O", "2i", 0.026, 0.6489, 0.0988], ["O", "2i", 0.0474, 0.605, 0.3857], ["O", "2i", 0.1679, 0.2853, 0.4055], ["O", "2i", 0.1989, 0.7253, 0.7983], ["O", "2i", 0.2978, 0.3593, 0.8088], ["O", "2i", 0.3085, 0.8616, 0.333], ["O", "2i", 0.3967, 0.3185, 0.1101], ["O", "2i", 0.4296, 0.1014, 0.8945], ["O", "2i", 0.4395, 0.597, 0.3732], ["O", "2i", 0.4794, 0.8092, 0.6243]], "relaxed_in": "r²SCAN", "starting_structure": "a calculated one from the Alexandria database"}, "ground_state": {"method": "r²SCAN", "program": "dft", "energy_above_hull_meV_per_atom": 0, "magnetic_order": "none"}, "notes_on_the_results": {"notes": ["By Löwdin's projections, O2's p orbital along the axis of Vzz holds 1.45 electrons, and the two across it 1.79 each on average; O3's p orbital along the axis of Vzz holds 1.45 electrons, and the two across it 1.79 each on average; O5's p orbital along the axis of Vzz holds 1.45 electrons, and the two across it 1.78 each on average. These counts move charge from anions to cations, so they compare only between sites with like neighbours, and to about 0.03 electron. In our tests such counts followed large changes of a gradient, but not always those of about 10%."]}, "run_times": {"this_property": ["r²SCAN single point with electric field gradients (36 atoms, 72 k-points): 29 s on 16 vCPUs (AMD EPYC).", "r²SCAN single point (36 atoms, 72 k-points): 48 s on 16 vCPUs (AMD EPYC).", "Together these used 21 vCPU-minutes."]}}